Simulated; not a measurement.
{"formula": "Zn2Ge2AsP3", "space_group": "C2", "property": "point defect", "of": {"defect": "P on As's site"}, "method": {"name": "DD-RSH-CAM supercell at one k-point, with the atoms held where r²SCAN left them after a search in PBEsol, and corrected for its size", "program": "VASP 6.6.1, with our DFT code for the band gap and the permittivities, and pydefect 0.10.1 for the correction", "known_error": "This sort of defect wasn't checked systematically, but donors' levels deeper than 0.1 eV were 0.4 eV from measured ones on average, and anion vacancies' 0.2 eV."}, "notes": ["Charges from +2 to −2 were calculated, in a supercell of 48 atoms whose images lie 10.2 Å apart. There, at one mean-value k-point, away from Γ, VASP relaxed 16 defect structures with PBEsol, and then, with r²SCAN, the best at each charge that the defect held. A relaxation stops, often at its first step in the second functional, once it is predicted to gain under 4 meV more in the first or 8 meV in the second, and that gain is counted. One that runs out of steps may have up to 50 meV left. The size correction (after Kumagai and Oba) uses a static permittivity of 12.6 to 13.0 by axis.", "An electron that might trap itself beside it wasn't sought. Only the nearest neighbours are listed, so longer bonds may be left out.", "The remaining notes are on the crystal's structure and ground state.", "The gap in r²SCAN is typically 20 to 30% too narrow, by our tests."], "values": {"host_band_gap_eV": 1.8, "stable_charges": [0], "transition_levels": []}, "structure": {"cell": {"a": 12.142, "b": 5.493, "c": 5.511, "beta": 116.76}, "sites": [["Zn", "4c", 0.1291, 0, 0.8699], ["Ge", "4c", 0.1263, 0.5134, 0.381], ["As", "2a", 0, 0.2564, 0], ["P", "2b", 0, 0.7553, 0.5], ["P", "4c", 0.2501, 0.2594, 0.7441]], "relaxed_in": "r²SCAN", "starting_structure": "a calculated one from the Open Quantum Materials Database"}, "ground_state": {"method": "r²SCAN", "program": "our DFT code", "energy_above_hull_meV_per_atom": 4, "magnetic_order": "none"}, "notes_on_the_results": {"notes": ["VASP then ran DD-RSH-CAM on one of the defect's structures and on the perfect cell, with the atoms held. Those are the states that were stable in r²SCAN or might become so, and the hybrid hasn't tested any other charge. The valence-band top is the perfect cell's highest level, moved by r²SCAN's step from its k-point to the true top, and the gap of 1.8 eV is DD-RSH-CAM's by our DFT code. DD-RSH-CAM's share of exact exchange falls from 100% at short range to 9% at long range, which is the inverse of the crystal's electronic permittivity, and is half way between at 0.4 Å.", "The defect is neutral at every Fermi level, with no level found in the gap. No positive state was found to be stable in the gap. No negative state was found to be stable in the gap.", "Counting from the valence-band top, the study from r²SCAN's energies, in HSE06's gap of 1.8 eV, has no level in the gap.", "At a charge of 0, it has 2 Ge at 2.34 Å and 2 Zn at 2.37 Å, where As had 2 Ge at 2.42 Å and 2 Zn at 2.44 Å."]}, "run_times": {"this_property": ["Our DFT code, r²SCAN DFPT permittivity and Born charges with their ground state (8 atoms, 96 k-points, 384-point k-mesh for the density and further k-points of its own for the field's response): 55 s on 16 vCPUs (AMD EPYC).", "Our DFT code, RPA@r²SCAN dielectric matrix at one q-point with its ground state (8 atoms, 4 k-points, 685 empty bands, 150 eV screening cutoff): 14 s on 16 vCPUs (AMD EPYC).", "Our DFT code, DD-RSH-CAM single point (8 atoms, 5×5×5 k-mesh): 2.0 min on 16 vCPUs (AMD EPYC).", "Our DFT code, DD-RSH-CAM's screened stand-in single point with band energies (8 atoms, 5×5×5 k-mesh, bands at 4 k-points): 2.0 min on 16 vCPUs (AMD EPYC).", "Our DFT code, r²SCAN single point (8 atoms, 60 k-points): 5 s on 4 vCPUs (AMD EPYC 9R45).", "Our DFT code, HSE06 single point with band energies (8 atoms, 5×5×5 k-mesh, bands at 4 k-points): 97 s on 16 vCPUs (AMD EPYC).", "Our DFT code, r²SCAN single point with band energies (8 atoms, 128 k-points, bands at 4 k-points): 7 s on 4 vCPUs (AMD EPYC 9R45).", "Our DFT code, r²SCAN DFPT Γ-point phonons, permittivity and Born charges with their ground state (8 atoms, 96 k-points, 384-point k-mesh for the density and further k-points of its own for the field's response): 97 s on 16 vCPUs (AMD EPYC).", "pydefect, finite-size charge corrections, 14 runs: 1 to 2 s each on 4 vCPUs (AMD EPYC), summing to 25 s.", "Its runs, timed or not, include those on the perfect crystal, and the semilocal search for the defect's structures."]}}